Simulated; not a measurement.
{"formula": "La2Zn2O5", "space_group": "Pnma", "property": "point defect", "of": {"defect": "Al on Zn's site", "site": ["Zn", "4a", 0, 0, 0]}, "method": {"name": "HSE06 supercell at one k-point, with the atoms held where r²SCAN left them after a search in PBEsol, and corrected for its size", "program": "VASP 6.6.1, with our DFT code for the band gap and the permittivities, and pydefect 0.10.1 for the correction"}, "notes": ["Charges from +1 to −1 were calculated, in a supercell of 144 atoms whose images lie 11.4 Å apart. There, at one mean-value k-point, away from Γ, VASP relaxed twelve defect structures with PBEsol, and then, with r²SCAN, the best at each charge that the defect held. A relaxation stops, often at its first step in the second functional, once it is predicted to gain under 4 meV more in the first or 8 meV in the second, and that gain is counted. One that runs out of steps may have up to 50 meV left. The size correction (after Kumagai and Oba) uses a static permittivity of 23 to 27 by axis. Of two sites it is on the one that is lowest at a charge of +1, by 0.38 eV in PBEsol. Its other charges were started only there, and on another site its levels may differ.", "Only the nearest neighbours are listed, so longer bonds may be left out.", "The remaining notes are on the crystal's structure and ground state.", "The gap of an oxide of Zn, Cd, In or tetravalent Sn in r²SCAN is often half the real one."], "caution": "Some of these results are doubtful; see the notes after them.", "structure": {"cell": {"a": 5.545, "b": 15.868, "c": 5.682}, "sites": [["La", "8d", 0.0288, 0.1133, 0.4882], ["Zn", "4a", 0, 0, 0], ["Zn", "4c", 0.0439, 0.25, 0.9487], ["O", "4c", 0.399, 0.25, 0.8775], ["O", "8d", 0.0353, 0.6415, 0.9189], ["O", "8d", 0.2143, 0.5174, 0.2878]], "relaxed_in": "r²SCAN", "starting_structure": "a calculated one from the Alexandria database"}, "values": {"host_band_gap_eV": 3.4, "stable_charges": null, "transition_levels": [{"charges": "+1/-1", "above_valence_band_eV": null, "below_conduction_band_eV": null}]}, "ground_state": {"method": "r²SCAN", "program": "our DFT code", "energy_above_hull_meV_per_atom": 52, "magnetic_order": "none"}, "notes_on_the_results": {"notes": ["VASP then ran HSE06 on three of the defect's structures and on the perfect cell, with the atoms held. Those are the states that were stable in r²SCAN or might become so, and the hybrid hasn't tested any other charge. The valence-band top is the perfect cell's highest level, moved by r²SCAN's step from its k-point to the true top, and the gap of 3.4 eV is HSE06's by our DFT code.", "As the Fermi level rises through the gap, the defect's charge seems to go from +1 to −1. (+1/−1) isn't settled: at a charge of 0, the study in r²SCAN, with self-interaction taken out, traps its electron, and the hybrid binds it less than that study does, and by under 0.6 eV if at all, on a structure from that study. Whatever that state's energy, the charges +1 and −1 cross 3.04 eV above the valence-band top and 0.35 eV below the conduction-band bottom, so the donor level is at least that deep. The charge of −1 may not be stable at all, since the state at a charge of 0 may lie lower.", "Counting from the valence-band top, the study from r²SCAN's energies, in the same gap, has (+1/−1) at 2.95 eV.", "At a charge of +1, it has 6 O at 1.87 to 2.09 Å, where Zn had 6 O at 2.01 to 2.30 Å. At a charge of −1, it has 6 O at 1.86 to 1.99 Å, where Zn had 6 O at 2.01 to 2.30 Å.", "At a charge of −1 the extra electrons spread widely from each of the search's usual starting structures that settled in PBEsol, whose conduction band lies too low. So four distorted starting structures were relaxed again at a k-point where that band lies 0.60 eV higher. The lowest structure that kept those electrons localised was relaxed in r²SCAN at the usual k-point, and kept them there too.", "These further numbers aren't settled. A state at a charge of 0 isn't counted, since a carrier is bound less than in r²SCAN with its self-interaction taken out. If it is counted, then by HSE06's own states, at +1, 0 and −1, the metastable (+1/0) lies 0.05 eV below the conduction-band bottom.", "HSE06 often makes so wide a gap too narrow, by a few tenths of an eV or, in the widest, by over 2 eV, so levels may lie further from one edge or both than is given, and one just inside the true gap may be missed."], "on_the_method": {"known_error": "Twenty donors' levels were 0.13 eV from measured ones on average, but the eight deeper than 0.1 eV were 0.3 off and the worst 1.2."}}, "run_times": {"this_property": ["Our DFT code, r²SCAN single point (36 atoms, 18 k-points): 64 s on 4 vCPUs (AMD EPYC 7R43).", "Our DFT code, HSE06 single point (36 atoms, 18 k-points): 6.5 min on 16 vCPUs (AMD EPYC).", "Our DFT code, r²SCAN single point with band energies (36 atoms, 36 k-points, bands at 4 k-points): 33 s on 4 vCPUs (Intel Xeon 6975P-C).", "Our DFT code, r²SCAN DFPT Γ-point phonons, permittivity and Born charges with their ground state (36 atoms, 32 k-points, further k-points of its own for the field's response): 10 s on one H100 GPU.", "pydefect, finite-size charge corrections, 18 runs: 2 to 7 s each on 4 vCPUs, summing to 73 s.", "Its runs, timed or not, include those on the perfect crystal, and the semilocal search for the defect's structures."]}}